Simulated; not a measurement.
{"formula": "Na2NbF6", "space_group": "P4_2/mnm", "property": "a calculation that gave no result", "of": {"calculation": "magnetocrystalline anisotropy", "settings": {"functional": "r2SCAN", "self-consistent": true}}, "method": {"name": "magnetocrystalline anisotropy, for the crystal as relaxed in r²SCAN", "program": "dft"}, "notes": ["The remaining notes are on the crystal's structure and ground state.", "r²SCAN can choose the wrong magnetic order, or give one to a crystal that really has none."], "caution": "The crystal's structure or ground state is in some doubt; see the notes after the results.", "structure": {"cell": {"a": 4.997, "c": 10.28}, "sites": [["Na", "4e", 0, 0, 0.3326], ["Nb", "2a", 0, 0, 0], ["F", "4f", 0.275, 0.275, 0], ["F", "8j", 0.3142, 0.3142, 0.3517]], "relaxed_in": "r²SCAN", "starting_structure": "a measured one from the Crystallography Open Database"}, "ground_state": {"method": "r²SCAN", "program": "dft", "energy_above_hull_meV_per_atom": 8, "magnetic_order": "ferromagnetic", "kind_of_order_is_decided_in_this_method": false}, "notes_on_the_results": {"notes": ["The anisotropy is not settled, since letting the spins cant changes it by more than their canting explains, as where the runs fill the orbitals in different ways. The finest k-mesh has 64 points, with a smearing of 0.05 eV.", "The remaining notes are on the crystal's structure and ground state.", "The magnetic order is undecided, since the lowest states are too close to rank with confidence.", "Without a U, the gap in r²SCAN of a compound with moments on an open d shell can be several times too narrow."]}, "run_times": {"this_calculation": ["r²SCAN single point with force-theorem magnetic anisotropy, stopped by an error (18 atoms, 64 k-points, spin-polarised): 23 s on 16 vCPUs (AMD EPYC).", "r²SCAN single point (18 atoms, 64 k-points, spin-polarised): 26 s on 4 vCPUs (AMD EPYC).", "pymatgen, Ewald sums of magnetic dipoles: 1 s on 4 vCPUs (Intel Xeon).", "r²SCAN+SOC single point, 4 runs (18 atoms, 64 k-points): 53 s to 7.0 min each on 16 vCPUs (AMD EPYC), summing to 11 min.", "Together these used 2.9 vCPU-hours."]}}